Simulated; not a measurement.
{"material": "Rh₂Ge on AlP(110)", "family": "semiconductors under one contact", "design": {"semiconductor": "AlP", "face": "(110)", "contact": "Rh2Ge"}, "name": "Rh₂Ge on AlP(110)", "semiconductor": "AlP", "semiconductor_face": "(110)", "contact": "Rh2Ge", "contact_structure": "Co₂Si type", "contact_space_group": "Pnma", "spin": "none, so any magnetic order is left out", "terminating_element": null, "segregated_element": null, "method": "Periodic cells of alternating semiconductor and contact, each with two interfaces and its own orientation of the contact, which takes the strain. The learned potential PET-MAD chose each cell's endings and arrangement. Our DFT code then relaxed all but the semiconductor's middle in r²SCAN (PAW, 480 eV). A barrier joins r²SCAN's Fermi level to the bulk's HSE06 band edges through the electrostatic potential in that middle, with spin–orbit coupling in the valence edge. It and the interface energy are means of the cell's two interfaces. The interface energy is against the bulk semiconductor and the strained contact, whose strain energy is the learned potential's, at the chemical potentials given, which are in the middle of any range that is left free, and against the pure element for any added atoms. That with no reservoir has each cell at the potentials that favour it least, of those that the two crystals allow. A relaxation has settled once its forces are under 0.12 eV/Å and the next step promises under 0.03 eV, or once they are under 0.35 eV/Å and two steps have gained under 0.03 eV.", "check_against_measurements": {"summary": "The calculated electron barriers were compared with 84 published values, for cleanly laid metals and a few silicides on 16 semiconductors, and their difference between two semiconductors under one contact was 0.42 eV off (root mean square), or 0.38 eV without two partly finished cases. Diamond, SiC, GaN and ZnO were then set aside, as their barriers had been 0.6 to 1.2 eV off in separate checks of changing the contact, and on the other eleven it was 0.30 eV off, against 0.58 eV for predicting none, with barriers that were 0.16 eV too low on average, and nearly 0.4 eV on ZnS, ZnTe and CdTe. The difference between two contacts on one III–V crystal was worse than predicting none, and so was that between two nitrides or other such compounds on Si or Ge. On Ge, counting a later comparison, six of the seven contacts that were calculated under 0.35 eV measure 0.49 to 0.60. The ordered alloys, InAs, GaSb, AlSb, AlP, BP, BAs, BeTe, CdSe, the polar faces of CdS, compound contacts on any of these but Si and Ge, hole barriers, interface energies and the effect of changing the face are unchecked.", "properties": {"electron barrier": {"bar": "missed, with an error in a change of 0.42 eV, against a bar of 0.40 and 1.50 for predicting no change, once two partly finished cases are counted", "least_change_taken_as_resolved": "0.45 eV"}}, "failed": {"a barrier's change between two contacts on one III–V crystal": "an error in a change of 0.22 eV, against a bar of 0.40 and 0.17 for predicting no change", "a barrier's change between two nitrides or other such compounds on Si or Ge": "an error in a change of 0.36 eV, against a bar of 0.40 and 0.26 for predicting no change"}}, "notes": ["every interface is clean and at 0 K; the search lets the outer 3 to 4 Å of each crystal mix, which for a reactive metal can take up most or all of the contact, as that may be only 11 Å thick", "the search is short and can miss the lowest arrangement, and the barriers have no image lowering or band bending", "the k-mesh is shifted to leave out the zone's centre, so states at a band's very edge aren't sampled; a negative barrier means that the Fermi level lies in the band, and its size is rough", "VASP supplied the band edges' small steps from the k-mesh to the true extrema, and the spin–orbit shift"], "caution": "Some of these results are doubtful; see the notes after them.", "electron_barrier_eV": 0.82, "hole_barrier_eV": 1.43, "hse06_band_gap_eV": 2.26, "interface_energy_J_per_m2": 0.44, "interface_energy_with_no_reservoir_J_per_m2": 0.88, "values_are": "means over the cells", "cells_without_a_result": 0, "barrier_standard_error_eV": 0.12, "barrier_standard_error_is": "from these cells' scatter", "chemical_potentials_against_the_elements_eV": {"Al": -0.75, "P": -0.75, "Rh": -0.35, "Ge": -0.7}, "cells": [{"contact_face": "(001)", "contact_strains_percent": [-0.3, -3.5], "area_angstrom2": 42.3, "formula": "Al25Ge16P25Rh38", "electron_barrier_eV": 0.95, "hole_barrier_eV": 1.31, "interface_energy_J_per_m2": 0.29, "rough_electron_barriers_at_the_semiconductors_upper_and_lower_faces_from_the_field_in_its_middle_eV": [0.87, 1.03], "k_mesh": [4, 4, 1], "largest_force_eV_per_angstrom": 0.06, "relaxation_settled": true, "thickest_mixed_layer_angstrom": 1.6, "contact_atoms": 54, "contact_atoms_over_3.6_angstrom_from_the_semiconductors": 32, "structure_from_the_learned_potential": {"lattice_angstrom": [[3.869, 5.472, 0.0], [-3.869, 5.472, 0.0], [1.917, -0.095, 41.016]], "species": ["Ge", "Ge", "Rh", "Rh", "Rh", "Rh", "Ge", "Ge", "Rh", "Rh", "Rh", "Rh", "Al", "Al", "P", "P", "Rh", "Rh", "P", "P", "Al", "Al", "Al", "Al", "P", "P", "Al", "P", "Al", "P", "Al", "P", "Al", "P", "Al", "P", "Al", "P", "Al", "P", "Al", "P", "Al", "P", "Al", "P", "Al", "P", "Al", "P", "Al", "P", "Al", "P", "Al", "P", "P", "Al", "P", "P", "Al", "Al", "Rh", "Rh", "Rh", "P", "Rh", "Al", "Rh", "Rh", "Ge", "Ge", "Rh", "Rh", "Ge", "Ge", "Rh", "Rh", "Rh", "Rh", "Ge", "Ge", "Rh", "Rh", "Rh", "Rh", "Ge", "Ge", "Rh", "Rh", "Rh", "Rh", "Ge", "Ge", "Rh", "Rh", "Rh", "Rh", "Ge", "Ge", "Rh", "Rh", "Rh", "Rh"], "cartesian_positions_angstrom": [[0.014, 7.163, -16.405], [-0.002, 1.691, -16.404], [-0.017, 4.717, -16.042], [0.03, 10.189, -16.042], [1.939, 6.571, -15.008], [-1.928, 6.668, -14.988], [1.941, 4.074, -14.738], [-1.929, 4.149, -14.633], [0.028, 2.802, -13.728], [-0.019, 8.275, -13.724], [-3.747, 5.569, -13.233], [-0.112, 5.569, -13.226], [1.941, 7.032, -12.614], [-1.931, 7.112, -12.35], [0.282, 3.918, -11.772], [-0.261, 9.396, -11.769], [-1.923, 3.706, -11.184], [1.941, 5.29, -10.974], [1.946, 7.274, -9.892], [-1.925, 6.917, -9.852], [-0.241, 5.281, -9.71], [0.251, 10.762, -9.707], [-1.93, 8.226, -7.823], [1.939, 8.206, -7.707], [0.011, 9.573, -7.695], [-0.001, 4.1, -7.693], [-3.855, 5.485, -5.785], [-1.932, 6.863, -5.847], [-0.01, 5.485, -5.785], [1.937, 6.82, -5.802], [1.935, 2.736, -3.869], [0.0, 9.576, -3.869], [1.935, 8.208, -3.869], [0.0, 4.104, -3.869], [-3.869, 5.472, -1.935], [-1.935, 6.84, -1.935], [0.0, 5.472, -1.935], [1.935, 6.84, -1.935], [1.935, 2.736, 0.0], [0.0, 9.576, 0.0], [-1.935, 2.736, 0.0], [0.0, 4.104, 0.0], [-3.869, 5.472, 1.935], [-1.935, 6.84, 1.935], [0.0, 5.472, 1.935], [1.935, 6.84, 1.935], [-1.935, 8.208, 3.869], [0.0, 9.576, 3.869], [-1.935, 2.736, 3.869], [0.0, 4.104, 3.869], [-3.881, 5.459, 5.83], [-1.938, 6.808, 5.774], [0.003, 5.46, 5.83], [1.931, 6.824, 5.77], [1.93, 8.261, 7.615], [-0.04, 9.575, 7.798], [0.033, 4.103, 7.798], [-1.939, 8.134, 7.715], [-1.937, 6.502, 9.504], [1.931, 7.223, 9.717], [0.088, 10.157, 10.136], [-0.095, 4.685, 10.137], [-0.175, 7.549, 10.814], [0.166, 2.076, 10.813], [1.93, 5.606, 11.332], [1.928, 3.389, 11.41], [-1.939, 5.558, 11.683], [-1.94, 3.133, 11.796], [0.196, 3.912, 12.983], [-0.209, 9.383, 12.986], [-0.097, 0.995, 13.035], [0.084, 6.468, 13.037], [1.928, 7.616, 14.118], [-1.942, 7.254, 14.154], [-1.942, 4.456, 14.722], [1.927, 4.121, 14.835], [-0.106, 0.208, 15.353], [0.091, 5.678, 15.353], [-0.003, 8.424, 16.069], [-0.014, 2.952, 16.07], [1.926, 7.082, 16.825], [-1.944, 7.082, 16.8], [1.926, 4.629, 17.237], [-1.943, 4.645, 17.178], [-0.002, 1.006, 18.214], [-0.018, 6.479, 18.214], [0.006, 9.478, 18.548], [-0.023, 4.007, 18.551], [1.926, 8.121, 19.3], [-1.943, 8.127, 19.304], [1.926, 5.4, 19.996], [-1.945, 5.394, 19.994], [-0.009, 1.279, 20.738], [-0.012, 6.747, 20.74], [-0.01, 9.204, 21.063], [-0.009, 3.736, 21.065], [1.924, 7.364, 22.121], [-1.946, 7.365, 22.12], [1.924, 4.349, 22.446], [-1.944, 4.35, 22.445], [-0.011, 0.226, 23.195], [-0.012, 5.702, 23.198], [-0.011, 8.44, 23.877], [-0.011, 2.966, 23.884]]}, "structure_relaxed_in_r2scan": {"lattice_angstrom": [[3.869, 5.472, 0.0], [-3.869, 5.472, 0.0], [1.92, -0.103, 41.027]], "species": ["Ge", "Ge", "Rh", "Rh", "Rh", "Rh", "Ge", "Ge", "Rh", "Rh", "Rh", "Rh", "Al", "Al", "P", "P", "Rh", "Rh", "P", "P", "Al", "Al", "Al", "Al", "P", "P", "Al", "P", "Al", "P", "Al", "P", "Al", "P", "Al", "P", "Al", "P", "Al", "P", "Al", "P", "Al", "P", "Al", "P", "Al", "P", "Al", "P", "Al", "P", "Al", "P", "Al", "P", "P", "Al", "P", "P", "Al", "Al", "Rh", "Rh", "Rh", "P", "Rh", "Al", "Rh", "Rh", "Ge", "Ge", "Rh", "Rh", "Ge", "Ge", "Rh", "Rh", "Rh", "Rh", "Ge", "Ge", "Rh", "Rh", "Rh", "Rh", "Ge", "Ge", "Rh", "Rh", "Rh", "Rh", "Ge", "Ge", "Rh", "Rh", "Rh", "Rh", "Ge", "Ge", "Rh", "Rh", "Rh", "Rh"], "cartesian_positions_angstrom": [[0.024, 7.196, -16.403], [-0.012, 1.722, -16.4], [-0.018, 4.746, -16.026], [0.029, 10.216, -16.028], [1.939, 6.59, -14.998], [-1.928, 6.719, -15.015], [1.94, 4.083, -14.74], [-1.929, 4.178, -14.64], [0.025, 2.773, -13.695], [-0.014, 8.246, -13.692], [-3.72, 5.525, -13.242], [-0.14, 5.525, -13.24], [1.94, 7.019, -12.6], [-1.93, 7.048, -12.321], [0.297, 3.906, -11.755], [-0.288, 9.38, -11.754], [-1.93, 3.686, -11.272], [1.938, 5.247, -11.009], [1.937, 7.245, -9.886], [-1.932, 6.9, -9.831], [-0.19, 5.334, -9.682], [0.196, 10.807, -9.681], [-1.932, 8.226, -7.824], [1.937, 8.209, -7.716], [0.008, 9.57, -7.693], [-0.004, 4.099, -7.693], [-3.858, 5.484, -5.79], [-1.934, 6.865, -5.846], [-0.008, 5.484, -5.79], [1.936, 6.826, -5.798], [1.935, 2.736, -3.869], [0.0, 9.576, -3.869], [1.935, 8.208, -3.869], [0.0, 4.104, -3.869], [-3.869, 5.472, -1.935], [-1.935, 6.84, -1.935], [0.0, 5.472, -1.935], [1.935, 6.84, -1.935], [1.935, 2.736, 0.0], [0.0, 9.576, 0.0], [-1.935, 2.736, 0.0], [0.0, 4.104, 0.0], [-3.869, 5.472, 1.935], [-1.935, 6.84, 1.935], [0.0, 5.472, 1.935], [1.935, 6.84, 1.935], [-1.935, 8.208, 3.869], [0.0, 9.576, 3.869], [-1.935, 2.736, 3.869], [0.0, 4.104, 3.869], [-3.874, 5.456, 5.828], [-1.936, 6.806, 5.763], [0.001, 5.456, 5.828], [1.933, 6.811, 5.765], [1.932, 8.23, 7.617], [-0.028, 9.562, 7.783], [0.021, 4.091, 7.784], [-1.938, 8.141, 7.68], [-1.941, 6.594, 9.512], [1.929, 7.192, 9.741], [0.061, 10.092, 10.148], [-0.072, 4.623, 10.15], [-0.166, 7.518, 10.864], [0.154, 2.05, 10.865], [1.93, 5.58, 11.372], [1.929, 3.352, 11.496], [-1.943, 5.522, 11.582], [-1.941, 3.112, 11.837], [0.152, 3.936, 13.009], [-0.168, 9.404, 13.01], [-0.068, 0.974, 13.063], [0.053, 6.449, 13.064], [1.928, 7.562, 14.152], [-1.943, 7.348, 14.11], [-1.942, 4.383, 14.774], [1.927, 4.199, 14.853], [-0.05, 0.243, 15.349], [0.034, 5.715, 15.35], [-0.011, 8.454, 16.097], [-0.004, 2.983, 16.095], [1.927, 7.103, 16.86], [-1.942, 7.065, 16.781], [1.926, 4.66, 17.243], [-1.94, 4.64, 17.217], [0.009, 1.025, 18.218], [-0.024, 6.497, 18.224], [-0.004, 9.494, 18.569], [-0.011, 4.023, 18.578], [1.925, 8.125, 19.328], [-1.94, 8.131, 19.336], [1.924, 5.394, 20.002], [-1.941, 5.388, 20.01], [-0.007, 1.276, 20.752], [-0.01, 6.745, 20.763], [-0.011, 9.208, 21.089], [-0.006, 3.73, 21.1], [1.926, 7.398, 22.131], [-1.943, 7.404, 22.135], [1.925, 4.388, 22.46], [-1.942, 4.381, 22.459], [-0.006, 0.264, 23.217], [-0.011, 5.74, 23.224], [-0.009, 8.484, 23.878], [-0.008, 3.0, 23.895]]}}, {"contact_face": "(001)", "contact_strains_percent": [-0.3, -3.5], "area_angstrom2": 63.5, "formula": "Al40Ge24P39Rh56", "electron_barrier_eV": 0.93, "hole_barrier_eV": 1.32, "interface_energy_J_per_m2": 0.39, "rough_electron_barriers_at_the_semiconductors_upper_and_lower_faces_from_the_field_in_its_middle_eV": [0.7, 1.17], "k_mesh": [4, 4, 1], "largest_force_eV_per_angstrom": 0.118, "relaxation_settled": true, "thickest_mixed_layer_angstrom": 2.0, "contact_atoms": 80, "contact_atoms_over_3.6_angstrom_from_the_semiconductors": 46, "structure_from_the_learned_potential": {"lattice_angstrom": [[3.869, 5.472, 0.0], [-7.738, 5.472, 0.0], [1.66, -1.534, 42.384]], "species": ["Ge", "Ge", "Ge", "Rh", "Rh", "Rh", "Rh", "Rh", "Ge", "Ge", "Rh", "Ge", "Al", "Al", "Rh", "Rh", "Al", "Rh", "Rh", "Rh", "Rh", "P", "Al", "P", "P", "P", "P", "Al", "P", "Al", "Al", "Al", "Al", "Al", "P", "P", "P", "Al", "P", "Al", "P", "Al", "P", "Al", "P", "Al", "P", "Al", "P", "Al", "P", "Al", "P", "Al", "P", "Al", "P", "Al", "P", "Al", "P", "Al", "P", "Al", "P", "Al", "P", "Al", "P", "Al", "P", "Al", "P", "Al", "P", "Al", "P", "Al", "P", "P", "P", "P", "Al", "Al", "Al", "Al", "Al", "Al", "P", "P", "P", "Rh", "P", "Al", "P", "Rh", "Rh", "Al", "P", "Rh", "Rh", "Rh", "Al", "Rh", "Rh", "Ge", "Ge", "Ge", "Rh", "Rh", "Rh", "Rh", "Rh", "Rh", "Ge", "Ge", "Ge", "Rh", "Rh", "Rh", "Rh", "Rh", "Rh", "Ge", "Ge", "Ge", "Rh", "Rh", "Rh", "Rh", "Rh", "Rh", "Ge", "Ge", "Ge", "Rh", "Rh", "Rh", "Rh", "Rh", "Rh", "Ge", "Ge", "Ge", "Rh", "Rh", "Rh", "Rh", "Rh", "Rh", "Ge", "Ge", "Ge", "Rh", "Rh", "Rh", "Rh", "Rh", "Rh"], "cartesian_positions_angstrom": [[2.263, 5.913, -16.28], [-4.222, 7.76, -16.25], [-2.873, 4.065, -16.272], [-1.244, 8.748, -15.76], [-6.461, 6.992, -15.748], [0.037, 5.197, -15.591], [-3.933, 5.753, -14.688], [-2.44, 2.139, -14.667], [-1.604, 6.658, -14.593], [-2.702, 10.307, -14.553], [2.44, 4.036, -14.517], [-0.175, 3.085, -14.518], [-4.178, 3.471, -13.499], [-5.466, 7.209, -13.483], [-2.993, 8.261, -13.203], [-0.283, 0.861, -13.217], [0.994, 5.542, -13.025], [-1.646, 4.784, -13.067], [-5.516, 5.103, -12.208], [-2.426, 2.346, -11.862], [1.909, 3.198, -11.733], [-3.921, 9.949, -11.824], [-1.154, 7.032, -11.776], [-3.368, 4.415, -11.469], [-0.331, 3.749, -11.43], [-5.798, 7.063, -9.874], [1.792, 6.774, -9.773], [-3.857, 11.109, -9.703], [-1.836, 6.833, -9.555], [-3.877, 5.691, -9.558], [-0.037, 5.265, -9.53], [-1.993, 2.669, -7.807], [-5.757, 8.216, -7.773], [-1.9, 8.3, -7.724], [-3.847, 9.641, -7.801], [-3.85, 4.166, -7.742], [-0.018, 3.97, -7.62], [-3.851, 5.492, -5.785], [-1.926, 6.871, -5.816], [-7.735, 5.485, -5.82], [-5.781, 6.847, -5.819], [-0.014, 5.463, -5.792], [-1.957, 1.356, -5.816], [-1.935, 8.208, -3.869], [-3.869, 4.104, -3.869], [1.935, 2.736, -3.869], [-3.869, 9.576, -3.869], [-1.935, 2.736, -3.869], [0.0, 4.104, -3.869], [-3.869, 5.472, -1.935], [-1.935, 6.84, -1.935], [-7.738, 5.472, -1.935], [-5.804, 6.84, -1.935], [0.0, 5.472, -1.935], [-1.935, 1.368, -1.935], [-1.935, 8.208, 0.0], [-3.869, 4.104, 0.0], [-5.804, 8.208, 0.0], [-3.869, 9.576, 0.0], [-1.935, 2.736, 0.0], [0.0, 4.104, 0.0], [-3.869, 5.472, 1.935], [-1.935, 6.84, 1.935], [-7.738, 5.472, 1.935], [-5.804, 6.84, 1.935], [0.0, 5.472, 1.935], [-1.935, 1.368, 1.935], [-1.935, 8.208, 3.869], [-3.869, 4.104, 3.869], [-5.804, 8.208, 3.869], [-3.869, 9.576, 3.869], [-1.935, 2.736, 3.869], [0.0, 4.104, 3.869], [-3.878, 5.465, 5.803], [-1.943, 6.838, 5.812], [-7.735, 5.465, 5.804], [-5.806, 6.84, 5.819], [-0.009, 5.482, 5.78], [-1.938, 1.36, 5.809], [-0.014, 4.085, 7.696], [-3.866, 9.553, 7.741], [-3.868, 4.109, 7.753], [-1.939, 2.745, 7.727], [-5.816, 8.226, 7.748], [-1.913, 8.201, 7.748], [-0.099, 5.489, 9.558], [-3.961, 5.582, 9.608], [-3.867, 10.964, 9.621], [1.835, 6.805, 9.644], [-5.876, 6.929, 9.7], [-2.009, 6.917, 9.76], [-1.553, 5.204, 11.483], [-3.847, 9.332, 11.558], [-2.31, 2.826, 11.509], [-4.177, 4.473, 11.664], [-1.81, 8.226, 11.668], [2.701, 5.956, 11.841], [-6.169, 7.151, 12.099], [0.547, 5.165, 12.524], [-0.314, 3.047, 12.975], [-6.52, 4.936, 13.108], [-5.299, 9.18, 13.3], [-1.409, 6.648, 13.484], [-3.884, 5.711, 13.555], [1.133, 7.282, 13.745], [-0.662, 0.699, 14.394], [-2.332, 4.131, 14.559], [-3.568, 7.98, 14.622], [-1.099, 8.785, 14.728], [-6.108, 7.051, 14.792], [0.104, 5.0, 14.824], [-2.222, 6.313, 15.855], [-3.463, 10.034, 15.874], [-0.902, 2.647, 15.902], [-5.045, 5.337, 16.213], [0.095, 7.122, 16.223], [1.374, 3.494, 16.296], [-3.144, 3.944, 16.957], [-4.405, 7.622, 17.005], [2.027, 5.765, 16.922], [-1.827, 8.496, 17.628], [-6.988, 6.697, 17.664], [-0.561, 4.873, 17.654], [-2.456, 6.243, 18.445], [-3.743, 9.889, 18.403], [-1.18, 2.59, 18.414], [-4.775, 5.414, 18.723], [1.67, 3.61, 18.758], [0.383, 7.236, 18.727], [-2.402, 4.202, 19.798], [-3.687, 7.868, 19.796], [2.77, 6.034, 19.785], [-0.848, 8.858, 20.102], [-6.005, 7.037, 20.106], [0.448, 5.224, 20.128], [-1.476, 6.588, 20.868], [-2.758, 10.238, 20.861], [-0.184, 2.942, 20.862], [-4.059, 5.681, 21.551], [2.391, 3.857, 21.563], [1.102, 7.489, 21.549], [-2.145, 4.306, 22.306], [-3.43, 7.959, 22.316], [3.032, 6.118, 22.302], [-1.096, 8.768, 22.631], [-6.256, 6.963, 22.633], [0.184, 5.113, 22.646], [-2.213, 6.333, 23.676], [-3.455, 9.991, 23.666], [-0.937, 2.673, 23.654], [-5.019, 5.341, 23.998], [1.374, 3.495, 24.068], [0.12, 7.142, 24.004], [-3.157, 3.94, 24.806], [-4.431, 7.63, 24.809], [2.044, 5.749, 24.805], [-1.857, 8.486, 25.521], [-6.98, 6.716, 25.426], [-0.573, 4.838, 25.444]]}, "structure_relaxed_in_r2scan": {"lattice_angstrom": [[3.869, 5.472, 0.0], [-7.738, 5.472, 0.0], [1.642, -1.517, 42.395]], "species": ["Ge", "Ge", "Ge", "Rh", "Rh", "Rh", "Rh", "Rh", "Ge", "Ge", "Rh", "Ge", "Al", "Al", "Rh", "Rh", "Al", "Rh", "Rh", "Rh", "Rh", "P", "Al", "P", "P", "P", "P", "Al", "P", "Al", "Al", "Al", "Al", "Al", "P", "P", "P", "Al", "P", "Al", "P", "Al", "P", "Al", "P", "Al", "P", "Al", "P", "Al", "P", "Al", "P", "Al", "P", "Al", "P", "Al", "P", "Al", "P", "Al", "P", "Al", "P", "Al", "P", "Al", "P", "Al", "P", "Al", "P", "Al", "P", "Al", "P", "Al", "P", "P", "P", "P", "Al", "Al", "Al", "Al", "Al", "Al", "P", "P", "P", "Rh", "P", "Al", "P", "Rh", "Rh", "Al", "P", "Rh", "Rh", "Rh", "Al", "Rh", "Rh", "Ge", "Ge", "Ge", "Rh", "Rh", "Rh", "Rh", "Rh", "Rh", "Ge", "Ge", "Ge", "Rh", "Rh", "Rh", "Rh", "Rh", "Rh", "Ge", "Ge", "Ge", "Rh", "Rh", "Rh", "Rh", "Rh", "Rh", "Ge", "Ge", "Ge", "Rh", "Rh", "Rh", "Rh", "Rh", "Rh", "Ge", "Ge", "Ge", "Rh", "Rh", "Rh", "Rh", "Rh", "Rh", "Ge", "Ge", "Ge", "Rh", "Rh", "Rh", "Rh", "Rh", "Rh"], "cartesian_positions_angstrom": [[2.264, 5.891, -16.302], [-4.213, 7.748, -16.278], [-2.864, 4.045, -16.3], [-1.235, 8.716, -15.782], [-6.451, 6.97, -15.76], [0.006, 5.182, -15.625], [-3.931, 5.744, -14.71], [-2.376, 2.127, -14.676], [-1.617, 6.632, -14.601], [-2.717, 10.279, -14.604], [2.391, 4.001, -14.533], [-0.128, 3.07, -14.527], [-4.122, 3.448, -13.559], [-5.452, 7.191, -13.483], [-2.982, 8.227, -13.269], [-0.271, 0.797, -13.239], [0.985, 5.556, -13.067], [-1.655, 4.782, -13.041], [-5.501, 5.032, -12.293], [-2.421, 2.347, -11.874], [1.953, 3.206, -11.731], [-3.883, 9.945, -11.757], [-1.183, 7.068, -11.798], [-3.401, 4.403, -11.479], [-0.293, 3.748, -11.417], [-5.816, 7.078, -9.857], [1.764, 6.799, -9.733], [-3.893, 11.133, -9.686], [-1.848, 6.82, -9.564], [-3.896, 5.689, -9.564], [-0.033, 5.27, -9.517], [-2.012, 2.688, -7.793], [-5.764, 8.226, -7.768], [-1.907, 8.3, -7.733], [-3.855, 9.649, -7.789], [-3.866, 4.183, -7.733], [-0.029, 3.975, -7.607], [-3.857, 5.5, -5.782], [-1.929, 6.876, -5.817], [-7.738, 5.488, -5.816], [-5.788, 6.852, -5.816], [-0.019, 5.47, -5.787], [-1.96, 1.361, -5.814], [-1.935, 8.208, -3.869], [-3.869, 4.104, -3.869], [1.935, 2.736, -3.869], [-3.869, 9.576, -3.869], [-1.935, 2.736, -3.869], [0.0, 4.104, -3.869], [-3.869, 5.472, -1.935], [-1.935, 6.84, -1.935], [-7.738, 5.472, -1.935], [-5.804, 6.84, -1.935], [0.0, 5.472, -1.935], [-1.935, 1.368, -1.935], [-1.935, 8.208, 0.0], [-3.869, 4.104, 0.0], [-5.804, 8.208, 0.0], [-3.869, 9.576, 0.0], [-1.935, 2.736, 0.0], [0.0, 4.104, 0.0], [-3.869, 5.472, 1.935], [-1.935, 6.84, 1.935], [-7.738, 5.472, 1.935], [-5.804, 6.84, 1.935], [0.0, 5.472, 1.935], [-1.935, 1.368, 1.935], [-1.935, 8.208, 3.869], [-3.869, 4.104, 3.869], [-5.804, 8.208, 3.869], [-3.869, 9.576, 3.869], [-1.935, 2.736, 3.869], [0.0, 4.104, 3.869], [-3.88, 5.462, 5.808], [-1.949, 6.841, 5.815], [-7.739, 5.471, 5.807], [-5.806, 6.843, 5.819], [-0.013, 5.486, 5.783], [-1.939, 1.368, 5.814], [-0.01, 4.09, 7.691], [-3.869, 9.563, 7.743], [-3.878, 4.104, 7.754], [-1.936, 2.75, 7.738], [-5.814, 8.229, 7.745], [-1.924, 8.194, 7.763], [-0.102, 5.524, 9.533], [-3.998, 5.562, 9.626], [-3.876, 10.978, 9.623], [1.836, 6.814, 9.657], [-5.884, 6.93, 9.699], [-2.037, 6.889, 9.755], [-1.445, 5.228, 11.5], [-3.889, 9.313, 11.615], [-2.266, 2.85, 11.527], [-4.107, 4.389, 11.646], [-1.892, 8.234, 11.652], [2.711, 5.959, 11.823], [-6.175, 7.188, 12.096], [0.579, 5.184, 12.566], [-0.298, 3.042, 13.01], [-6.506, 4.965, 13.093], [-5.322, 9.239, 13.369], [-1.415, 6.658, 13.489], [-3.905, 5.703, 13.548], [1.142, 7.265, 13.76], [-0.638, 0.717, 14.41], [-2.34, 4.133, 14.548], [-3.588, 7.951, 14.628], [-1.121, 8.76, 14.725], [-6.084, 7.062, 14.807], [0.088, 4.998, 14.845], [-2.233, 6.302, 15.85], [-3.436, 10.021, 15.846], [-0.87, 2.668, 15.907], [-5.025, 5.334, 16.216], [0.088, 7.114, 16.227], [1.397, 3.507, 16.31], [-3.127, 3.934, 16.94], [-4.378, 7.636, 17.017], [2.064, 5.777, 16.883], [-1.8, 8.497, 17.631], [-6.971, 6.692, 17.648], [-0.545, 4.877, 17.655], [-2.44, 6.244, 18.438], [-3.731, 9.894, 18.388], [-1.16, 2.596, 18.411], [-4.755, 5.424, 18.717], [1.688, 3.618, 18.767], [0.415, 7.24, 18.728], [-2.426, 4.196, 19.788], [-3.702, 7.864, 19.782], [2.755, 6.031, 19.774], [-0.863, 8.851, 20.092], [-6.014, 7.036, 20.1], [0.44, 5.223, 20.125], [-1.487, 6.582, 20.852], [-2.768, 10.242, 20.845], [-0.2, 2.94, 20.852], [-4.073, 5.686, 21.55], [2.388, 3.858, 21.559], [1.091, 7.49, 21.543], [-2.152, 4.311, 22.294], [-3.432, 7.957, 22.309], [3.026, 6.12, 22.291], [-1.102, 8.776, 22.624], [-6.275, 6.96, 22.639], [0.177, 5.11, 22.642], [-2.205, 6.337, 23.668], [-3.458, 9.986, 23.661], [-0.941, 2.681, 23.647], [-5.021, 5.341, 23.991], [1.37, 3.493, 24.06], [0.122, 7.145, 23.986], [-3.154, 3.939, 24.812], [-4.416, 7.624, 24.82], [2.05, 5.749, 24.785], [-1.849, 8.502, 25.511], [-6.979, 6.726, 25.421], [-0.572, 4.842, 25.446]]}}, {"contact_face": "(010)", "contact_strains_percent": [2.1, -0.3], "area_angstrom2": 42.3, "formula": "Al30Ge12P29Rh29", "electron_barrier_eV": 0.59, "hole_barrier_eV": 1.67, "interface_energy_J_per_m2": 0.64, "rough_electron_barriers_at_the_semiconductors_upper_and_lower_faces_from_the_field_in_its_middle_eV": [0.67, 0.5], "k_mesh": [6, 4, 1], "largest_force_eV_per_angstrom": 0.083, "relaxation_settled": true, "thickest_mixed_layer_angstrom": 0.8, "contact_atoms": 41, "contact_atoms_over_3.6_angstrom_from_the_semiconductors": 24, "structure_from_the_learned_potential": {"lattice_angstrom": [[0.0, 5.472, 0.0], [-7.738, 0.0, 0.0], [1.409, 2.097, 41.38]], "species": ["Rh", "Rh", "Rh", "Rh", "Ge", "Ge", "Ge", "Ge", "Rh", "Rh", "Rh", "Rh", "Al", "Al", "P", "Rh", "P", "Rh", "P", "P", "Al", "Al", "P", "P", "Al", "Al", "Al", "Al", "P", "P", "Al", "P", "Al", "P", "Al", "P", "Al", "P", "Al", "P", "Al", "P", "Al", "P", "Al", "P", "Al", "P", "Al", "P", "Al", "P", "Al", "P", "Al", "P", "Al", "P", "P", "P", "Al", "Al", "Al", "Al", "P", "P", "Al", "P", "Al", "P", "Rh", "Rh", "Rh", "Al", "Al", "P", "Rh", "Rh", "Ge", "Rh", "Rh", "Ge", "Rh", "Ge", "Rh", "Rh", "Rh", "Ge", "Rh", "Rh", "Ge", "Rh", "Rh", "Ge", "Rh", "Ge", "Rh", "Rh", "Rh", "Ge"], "cartesian_positions_angstrom": [[-6.804, 1.545, -17.767], [-1.202, 4.897, -17.741], [-3.909, 2.25, -17.717], [-5.949, 4.277, -17.643], [-1.371, 2.454, -17.652], [-3.625, 5.302, -17.619], [-7.377, 5.377, -15.952], [-5.019, 3.233, -15.668], [-5.056, 0.778, -15.596], [-2.459, 3.347, -15.529], [-2.067, 0.564, -15.377], [-7.502, 2.29, -15.062], [-0.932, 4.436, -13.907], [-3.734, 5.098, -13.836], [-1.732, 2.011, -13.753], [-6.266, 4.467, -13.779], [-6.149, 1.261, -13.502], [-4.118, 2.436, -13.449], [-7.691, 4.18, -11.67], [-3.752, 4.146, -11.634], [-5.786, 2.727, -11.599], [-1.861, 2.733, -11.51], [-5.79, 1.391, -9.661], [-1.93, 1.325, -9.649], [-7.708, 5.5, -9.692], [-3.892, 5.471, -9.647], [-1.924, 2.739, -7.724], [-5.8, 2.74, -7.711], [-7.73, 4.105, -7.772], [-3.863, 4.095, -7.734], [-3.865, 0.004, -5.792], [-5.803, 1.361, -5.802], [0.002, -0.007, -5.805], [-1.928, 1.366, -5.808], [-1.935, 2.736, -3.869], [-3.869, 4.104, -3.869], [-5.804, 2.736, -3.869], [0.0, 4.104, -3.869], [0.0, 0.0, -1.935], [-1.935, 1.368, -1.935], [-3.869, 0.0, -1.935], [-5.804, 1.368, -1.935], [-5.804, 2.736, 0.0], [0.0, 4.104, 0.0], [-1.935, 2.736, 0.0], [-3.869, 4.104, 0.0], [-3.869, 0.0, 1.935], [-5.804, 1.368, 1.935], [0.0, 0.0, 1.935], [-1.935, 1.368, 1.935], [-1.935, 2.736, 3.869], [-3.869, 4.104, 3.869], [-5.804, 2.736, 3.869], [0.0, 4.104, 3.869], [-0.001, -0.001, 5.799], [-1.941, 1.361, 5.802], [-3.876, -0.003, 5.801], [-5.804, 1.366, 5.81], [-7.742, 4.073, 7.728], [-3.883, 4.116, 7.758], [-1.958, 2.741, 7.718], [-5.797, 2.719, 7.749], [-7.745, 5.472, 9.614], [-3.857, 5.47, 9.71], [-1.927, 1.372, 9.652], [-5.816, 1.35, 9.706], [-6.013, 2.831, 11.543], [-3.958, 4.001, 11.616], [-1.908, 2.68, 11.616], [-0.138, 4.431, 11.712], [-0.037, 2.71, 13.32], [-6.837, 5.467, 13.558], [-3.374, 2.367, 13.613], [-4.055, 5.108, 13.697], [-1.464, 0.63, 13.704], [-5.684, 1.922, 13.959], [-5.333, 3.648, 15.439], [-2.435, 4.51, 15.521], [-7.687, 4.564, 15.677], [-4.608, 0.916, 15.738], [-7.457, 1.616, 15.774], [-2.206, 2.082, 15.801], [-6.349, 5.241, 17.677], [-3.819, 5.002, 17.668], [-0.789, 3.342, 17.686], [-3.639, 2.6, 17.706], [-1.494, 0.582, 17.702], [-6.105, 2.28, 17.714], [-2.527, 4.366, 19.693], [-4.643, 0.866, 19.68], [-0.012, 4.666, 19.692], [-7.481, 1.641, 19.675], [-5.352, 3.609, 19.711], [-2.261, 1.909, 19.686], [-6.388, 5.321, 21.662], [-3.885, 5.003, 21.692], [-0.772, 3.32, 21.684], [-3.593, 2.554, 21.683], [-1.512, 0.577, 21.675], [-6.128, 2.281, 21.673]]}, "structure_relaxed_in_r2scan": {"lattice_angstrom": [[0.0, 5.472, 0.0], [-7.738, 0.0, 0.0], [1.463, 2.136, 41.389]], "species": ["Rh", "Rh", "Rh", "Rh", "Ge", "Ge", "Ge", "Ge", "Rh", "Rh", "Rh", "Rh", "Al", "Al", "P", "Rh", "P", "Rh", "P", "P", "Al", "Al", "P", "P", "Al", "Al", "Al", "Al", "P", "P", "Al", "P", "Al", "P", "Al", "P", "Al", "P", "Al", "P", "Al", "P", "Al", "P", "Al", "P", "Al", "P", "Al", "P", "Al", "P", "Al", "P", "Al", "P", "Al", "P", "P", "P", "Al", "Al", "Al", "Al", "P", "P", "Al", "P", "Al", "P", "Rh", "Rh", "Rh", "Al", "Al", "P", "Rh", "Rh", "Ge", "Rh", "Rh", "Ge", "Rh", "Ge", "Rh", "Rh", "Rh", "Ge", "Rh", "Rh", "Ge", "Rh", "Rh", "Ge", "Rh", "Ge", "Rh", "Rh", "Rh", "Ge"], "cartesian_positions_angstrom": [[-6.831, 1.526, -17.76], [-1.259, 4.912, -17.74], [-3.97, 2.229, -17.739], [-5.96, 4.262, -17.629], [-1.391, 2.445, -17.682], [-3.664, 5.286, -17.595], [-7.41, 5.365, -15.967], [-5.012, 3.226, -15.687], [-5.079, 0.745, -15.583], [-2.458, 3.341, -15.632], [-2.072, 0.559, -15.335], [-7.48, 2.282, -15.079], [-0.951, 4.418, -13.918], [-3.75, 5.237, -13.741], [-1.754, 2.073, -13.773], [-6.274, 4.475, -13.765], [-6.204, 1.269, -13.445], [-4.17, 2.46, -13.491], [-7.655, 4.193, -11.679], [-3.747, 4.108, -11.64], [-5.813, 2.697, -11.599], [-1.813, 2.739, -11.516], [-5.756, 1.388, -9.646], [-1.911, 1.329, -9.658], [-7.682, 5.506, -9.71], [-3.868, 5.456, -9.687], [-1.913, 2.735, -7.743], [-5.781, 2.742, -7.716], [-7.716, 4.106, -7.776], [-3.847, 4.104, -7.743], [-3.856, 0.003, -5.805], [-5.798, 1.363, -5.797], [0.007, -0.01, -5.818], [-1.921, 1.37, -5.807], [-1.935, 2.736, -3.869], [-3.869, 4.104, -3.869], [-5.804, 2.736, -3.869], [0.0, 4.104, -3.869], [0.0, 0.0, -1.935], [-1.935, 1.368, -1.935], [-3.869, 0.0, -1.935], [-5.804, 1.368, -1.935], [-5.804, 2.736, 0.0], [0.0, 4.104, 0.0], [-1.935, 2.736, 0.0], [-3.869, 4.104, 0.0], [-3.869, 0.0, 1.935], [-5.804, 1.368, 1.935], [0.0, 0.0, 1.935], [-1.935, 1.368, 1.935], [-1.935, 2.736, 3.869], [-3.869, 4.104, 3.869], [-5.804, 2.736, 3.869], [0.0, 4.104, 3.869], [-0.0, -0.008, 5.806], [-1.938, 1.359, 5.801], [-3.872, -0.007, 5.81], [-5.804, 1.363, 5.804], [-7.738, 4.067, 7.724], [-3.874, 4.105, 7.755], [-1.953, 2.726, 7.735], [-5.79, 2.711, 7.752], [-7.744, 5.459, 9.621], [-3.844, 5.442, 9.716], [-1.93, 1.361, 9.667], [-5.8, 1.326, 9.685], [-5.948, 2.809, 11.508], [-3.922, 3.992, 11.629], [-1.906, 2.658, 11.646], [-0.068, 4.382, 11.694], [0.041, 2.673, 13.225], [-6.887, 5.444, 13.589], [-3.442, 2.371, 13.646], [-4.103, 5.115, 13.708], [-1.49, 0.691, 13.757], [-5.722, 1.901, 14.039], [-5.363, 3.68, 15.453], [-2.467, 4.523, 15.525], [-7.729, 4.578, 15.711], [-4.579, 0.961, 15.779], [-7.496, 1.639, 15.742], [-2.229, 2.123, 15.846], [-6.33, 5.29, 17.661], [-3.811, 5.055, 17.712], [-0.742, 3.364, 17.713], [-3.666, 2.67, 17.741], [-1.513, 0.61, 17.692], [-6.131, 2.309, 17.721], [-2.504, 4.365, 19.714], [-4.614, 0.907, 19.697], [0.003, 4.686, 19.709], [-7.491, 1.64, 19.707], [-5.386, 3.648, 19.715], [-2.263, 1.928, 19.68], [-6.36, 5.358, 21.68], [-3.874, 5.052, 21.685], [-0.736, 3.36, 21.712], [-3.597, 2.604, 21.704], [-1.549, 0.623, 21.684], [-6.116, 2.312, 21.678]]}}], "notes_on_the_results": {"notes": ["in 2 of its 3 cells the two crystals have mixed, so the interface isn't abrupt: the barrier there is that of the mixed layer found, and not of the contact's own crystal and face, and the interface energy includes the heat of that reaction, as far as this thin cell and short search let it go", "the search could add or remove atoms at the chemical potentials given, as if from a reservoir, and the interface energy includes what that gained; had the two crystals been their only source, with pure elements left over, the same cells would give 0.88 J/m², or less if those elements reacted in turn"]}, "run_times": ["structure search with the learned potential PET-MAD, 3 runs (100 to 159 atoms): 677 to 1,121 s each on 16 vCPUs (AMD EPYC).", "r²SCAN relaxation in our DFT code, 3 runs (100 to 159 atoms): 88 to 170 s each on 16 vCPUs (AMD EPYC).", "r²SCAN single point in our DFT code (104 atoms): 404 s on 16 vCPUs (AMD EPYC).", "r²SCAN single point in our DFT code, 2 runs (100 to 159 atoms): 113 to 247 s each on 16 vCPUs (AMD EPYC)."]}